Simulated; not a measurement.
{"formula": "CdCoP4O12", "space_group": "C2/c", "property": "Bader charges", "method": {"name": "r²SCAN+U (U = 2.3 eV on Co), with Bader's analysis of the density", "program": "our DFT code", "known_error": "In our tests on over 100 crystals, our DFT code's and VASP's mean charges of an element differed by 0.01 e in the median, and by about 0.3 e at most, in perchlorates, where our DFT code's match a calculation with all the electrons."}, "notes": ["Sites are numbered by element in the order of the structure's list, and are given only where an element's atoms differ by 0.05 e or more.", "A Bader charge is not an oxidation state: in a salt it's usually smaller, and in an alloy it also counts how the atoms share the space.", "Our own script averages the atoms' charges, and gives any maximum of the density on a bond between two like atoms of a non-metal or metalloid to those atoms.", "The remaining notes are on the crystal's structure and ground state.", "In our tests on oxides, the gap in r²SCAN with a U missed measured ones by 0.5 eV on average, and was about as often too wide as too narrow.", "r²SCAN+U can choose the wrong magnetic order, or give one to a crystal that really has none."], "values": {"mean_charges_e": {"Cd": 1.5, "Co": 1.53, "P": 3.88, "O": -1.55}, "charges_of_unlike_sites_e": {"O1": -1.51, "O2": -1.52, "O3": -1.6, "O4": -1.61, "O5": -1.51, "O6": -1.53}, "mean_basin_volumes_Å3": {"Cd": 14.2, "Co": 9.1, "P": 2.9, "O": 15.7}}, "structure": {"cell": {"a": 12.098, "b": 8.601, "c": 9.905, "beta": 118.34}, "sites": [["Cd", "4e", 0, 0.5485, 0.25], ["Co", "4c", 0.25, 0.25, 0], ["P", "8f", 0.0067, 0.225, 0.473], ["P", "8f", 0.1915, -0.0003, 0.6978], ["O", "8f", 0.0477, 0.3649, 0.4236], ["O", "8f", 0.0539, 0.2437, 0.9252], ["O", "8f", 0.0848, 0.124, 0.1742], ["O", "8f", 0.1251, 0.1122, 0.5531], ["O", "8f", 0.2094, 0.5855, 0.3243], ["O", "8f", 0.2301, 0.0821, 0.8433]], "relaxed_in": "r²SCAN+U (U = 2.3 eV on Co)", "starting_structure": "a calculated one from the Materials Project"}, "ground_state": {"method": "r²SCAN+U", "program": "our DFT code", "energy_above_hull_meV_per_atom": 0, "magnetic_order": "antiferromagnetic"}, "run_times": {"this_property": ["Our DFT code, r²SCAN+U single point with Bader charges (36 atoms, 100 k-points, spin-polarised): 2.6 min on 16 vCPUs (Intel Xeon)."]}}